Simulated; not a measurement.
{"formula": "In7AlAs8", "space_group": "F-43m", "property": "point defect", "of": {"defect": "Mg on Al's site"}, "method": {"name": "HSE06 supercell at one k-point, with the atoms held where r²SCAN+rVV10 left them after a search in PBEsol, and corrected for its size", "program": "VASP 6.6.1, with our DFT code for the band gap and the permittivities, and pydefect 0.10.1 for the correction", "known_error": "Only two deep acceptors' levels were checked, which were 0.06 and 0.13 eV deeper than measured."}, "notes": ["Charges from +1 to −1 were calculated, in a supercell of 64 atoms whose images lie 12.1 Å apart. There, at one mean-value k-point, away from Γ, VASP relaxed six defect structures with PBEsol, and then, with r²SCAN+rVV10, the best at each charge that the defect held. A relaxation stops, often at its first step in the second functional, once it is predicted to gain under 4 meV more in the first or 8 meV in the second, and that gain is counted. One that runs out of steps may have up to 50 meV left. The size correction (after Kumagai and Oba) uses a static permittivity of 13.7, from our DFT code's perturbation theory with r²SCAN. That functional gives this crystal a direct gap of only 0.43 eV, so the permittivity is a rough one, from a coarse k-mesh that avoids the points of high symmetry.", "Only the nearest neighbours are listed, so longer bonds may be left out.", "A shallow level's depth isn't the hybrid's own, since the model takes its mass and permittivity from the study in r²SCAN."], "caution": "Some of these results are doubtful; see the notes after them.", "values": {"host_band_gap_eV": 0.69, "stable_charges": [0, -1], "transition_levels": [{"charges": "0/-1", "above_valence_band_eV": 0.04, "below_conduction_band_eV": 0.66, "kind": "shallow acceptor"}]}, "structure": {"cell": {"a": 12.055}, "sites": [["In", "4a", 0, 0, 0], ["In", "24g", 0.0007, 0.25, 0.25], ["Al", "4b", 0.5, 0.5, 0.5], ["As", "16e", 0.3804, 0.3804, 0.3804], ["As", "16e", 0.875, 0.875, 0.875]], "relaxed_in": "r²SCAN+rVV10", "starting_structure": "an ordered model of a disordered alloy, made by putting other elements into a structure from the Materials Project or the Crystallography Open Database and relaxing it with the learned potential PET-OMat"}, "ground_state": {"method": "r²SCAN+rVV10", "program": "our DFT code", "energy_above_hull_meV_per_atom": 8, "magnetic_order": "none"}, "notes_on_the_results": {"notes": ["VASP then ran HSE06 on two of the defect's structures and on the perfect cell, with the atoms held. Those are the states that were stable in r²SCAN or might become so, and the hybrid hasn't tested any other charge. The valence-band top is the perfect cell's highest level, moved by r²SCAN's step from its k-point to the true top, and the gap of 0.7 eV is HSE06's by our DFT code.", "As the Fermi level rises through the gap, the defect's charge goes from 0 to −1. (0/−1) is shallow: no deeper state of its hole was found, and a hydrogen-like model with a calculated band mass of 0.48 free-electron masses binds it by roughly 0.035 eV. No positive state was found to be stable in the gap.", "Counting from the valence-band top, the study from r²SCAN+rVV10's energies, in the same gap, has (0/−1) shallow, about 0.035 eV from the valence-band top by a hydrogen-like model.", "At a charge of −1, it has 4 As at 2.60 Å, where Al had 4 As at 2.50 Å.", "In HSE06 some of the charge is in a band at a charge of 0, so that state is left out.", "These further numbers aren't settled. A state at a charge of 0 isn't counted, since some of the charge is in a band. If it is counted, then by HSE06's own states, at 0 and −1, (0/−1) lies 0.07 eV above the valence-band top. The energy of so spread a hole depends on the cell. At its one k-point, the perfect crystal's highest filled level lies 0.14 eV below the valence-band top, and the hole gains up to 0.07 eV by exchange with itself.", "The remaining notes are on the crystal's structure and ground state.", "In r²SCAN+rVV10, a gap as narrow as this crystal's is often half the real one, or less."]}, "run_times": {"this_property": ["Our DFT code, r²SCAN single point, 2 runs (16 atoms): 6 s (3×3×3 k-mesh) and 12 s (5×5×5 k-mesh) on 4 vCPUs (AMD EPYC).", "Our DFT code, r²SCAN single point with band energies (16 atoms, 4×4×4 k-mesh, bands at 32 k-points): 15 s on 16 vCPUs (AMD EPYC).", "Our DFT code, r²SCAN single point with band energies, 2 runs (16 atoms, 4×4×4 k-mesh): 10 s (bands at 2 k-points) and 15 s (bands at 4 k-points) on 4 vCPUs (AMD EPYC).", "Our DFT code, HSE06 single point (16 atoms, 4×4×4 k-mesh): 91 s on 16 vCPUs (AMD EPYC).", "Our DFT code, r²SCAN DFPT permittivity and Born charges with their ground state (16 atoms, 3×3×3 k-mesh): 1.9 min on 16 vCPUs (AMD EPYC).", "Our DFT code, r²SCAN DFPT Γ-point phonons with their ground state (16 atoms, 3×3×3 k-mesh): 11 min on 16 vCPUs (AMD EPYC).", "pydefect, finite-size charge corrections, 6 runs: 2 to 3 s each on 4 vCPUs (AMD EPYC), summing to 16 s.", "Its runs, timed or not, include those on the perfect crystal, and the semilocal search for the defect's structures."]}}